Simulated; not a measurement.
{"formula": "AcPO4", "space_group": "P2_1/c", "property": "relaxed structure and formation energy", "method": {"name": "r²SCAN", "program": "dft", "known_error": "On oxides and halides in our tests, it missed measured formation enthalpies by 0.07 eV per atom and volumes by 1% on average."}, "notes": ["A learned potential took the relaxation's first steps, and DFT finished it. No distortion of lower symmetry was looked for, except any that an order of spins or orbitals brings, so the crystal may be unstable against one.", "The values with spin–orbit coupling rest on a further run, with no atom moved. All the others leave it out.", "The hull is built from a list of measured and predicted phases of these elements, in the same method. Most of those were relaxed by a learned potential and then loosely by DFT, which in a few left the potential's cell as it was.", "A label such as O1 counts that element's sites, in the structure's order.", "The formation energy is relative to fcc Ac, black P (measured enthalpies usually start from red P or else from white P, which lies higher) and O₂ molecules.", "Actinium has no stable isotope, so this crystal is radioactive.", "The gap in r²SCAN is typically 20 to 30% too narrow, by our tests."], "values": {"formation_energy_eV_per_atom": -3.333, "energy_above_hull_meV_per_atom": 0, "cohesive_energy_eV_per_atom": 6.38, "band_gap_eV": 6.45, "gap_is_direct": false, "least_direct_gap_eV": 6.55, "density_g_per_cm3": 6.45, "volume_Å3_per_atom": 13.82, "magnetic_order": "none", "formation_energy_with_spin_orbit_eV_per_atom": -3.329, "band_gap_with_spin_orbit_eV": 6.45, "least_direct_gap_with_spin_orbit_eV": 6.56, "dimensions_of_bonding": 3, "is_polar": false, "nearest_neighbours_Å": {"P–O": 1.53, "Ac–O": 2.56}, "neighbours": {"Ac": "10 O (9 at 2.56 to 2.84 and 1 at 3.20 Å)", "P": "4 O (1 at 1.53, 2 at 1.54 and 1 at 1.56 Å)", "O1": "1 P at 1.56 Å and 3 Ac (1 at 2.70, 1 at 2.75 and 1 at 2.84 Å)", "O2": "1 P at 1.54 Å and 2 Ac at 2.57 and 2.64 Å", "O3": "1 P at 1.54 Å and 3 Ac (1 at 2.62, 1 at 2.72 and 1 at 3.20 Å)", "O4": "1 P at 1.53 Å and 2 Ac at 2.56 and 2.64 Å"}, "shortest_distances_of_other_pairs_Å": {"Ac–P": 3.31}, "lowest_mixture_of_other_formulas": [{"formula": "Ac2P4O13", "space_group": "C2/c", "share_of_atoms": 0.792, "formation_energy_eV_per_atom": -2.919, "structure_is_by_analogy": true}, {"formula": "Ac2O3", "space_group": "P-3m1", "share_of_atoms": 0.208, "formation_energy_eV_per_atom": -3.6, "structure_is_from": "the Materials Project"}], "energy_above_that_mixture_meV_per_atom": -272}, "structure": {"cell": {"a": 6.679, "b": 7.272, "c": 8.539, "beta": 126.91}, "sites": [["Ac", "4e", 0.1813, 0.1629, 0.2819], ["P", "4e", 0.3043, 0.666, 0.1935], ["O", "4e", 0.1157, 0.6717, 0.6205], ["O", "4e", 0.2006, 0.5121, 0.2498], ["O", "4e", 0.3195, 0.6122, 0.026], ["O", "4e", 0.428, 0.2191, 0.1346]], "relaxed_in": "r²SCAN", "before_relaxation": {"source": "a guess, made by putting other elements into another crystal's structure, and relaxing or resizing it with learned potentials", "space_group": "P2_1/c", "cell": {"a": 6.659, "b": 7.221, "c": 8.466, "beta": 126.48}, "sites": [["Ac", "4e", 0.1828, 0.1596, 0.2837], ["P", "4e", 0.3035, 0.6637, 0.1939], ["O", "4e", 0.1129, 0.6747, 0.6202], ["O", "4e", 0.2014, 0.5078, 0.2513], ["O", "4e", 0.3207, 0.6095, 0.0264], ["O", "4e", 0.4313, 0.2192, 0.1347]]}}, "notes_on_the_results": {"notes": ["Through its 10 O, Ac shares faces with 2 Ac, edges with 4 Ac and 3 P, and corners with 2 Ac and 4 P. Through its 4 O, P shares edges with 3 Ac, and corners with 4 Ac.", "Learned potentials relaxed some other structures of this formula and put them higher, and DFT didn't calculate them, so one may still be lower. The nearest are in space groups P6_422 and I4_1/amd, and are estimated to lie about 55 and 85 meV per atom higher.", "The relaxed crystal is itself among the listed phases, one built by analogy with a form of LaPO₄.", "No moments survive from a start with parallel spins.", "The band gap is indirect, from the zone-boundary point k = (0.5, 0, 0) to Γ. The least direct gap lies at Γ. Here k is in the reciprocal axes of the conventional cell."]}, "run_times": {"relaxation_and_ground_state": ["The learned potential PET-MAD, first guess at the structure, which DFT may not use (24 atoms): 17 s on 4 vCPUs (Intel Xeon).", "r²SCAN single point, 2 runs (24 atoms): 9 s (126 k-points) and 21 s (36 k-points, spin-polarised) on 16 vCPUs.", "r²SCAN single point (24 atoms, 3×3×3 k-mesh): 18 s on 4 vCPUs (Intel Xeon).", "r²SCAN relaxation (24 atoms, 36 k-points, 7 steps): 25 s on 16 vCPUs (AMD EPYC).", "r²SCAN single point with band energies, 2 runs (24 atoms, 36 k-points): 6 s (bands at 16 k-points) and 27 s (bands at 75 k-points) on 16 vCPUs.", "r²SCAN+SOC single point with band energies (24 atoms, 3×3×3 k-mesh, bands at 13 k-points): 1.8 min on 16 vCPUs (Intel Xeon).", "Together these used 54 vCPU-minutes."]}}